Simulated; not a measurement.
{"formula": "Y6GeSe2S3", "space_group": "C2/m", "property": "orbital make-up of the electronic states", "method": {"name": "r²SCAN, with Löwdin's projections of the states", "program": "our DFT code", "known_error": "In our tests on 61 crystals, our DFT code and VASP agreed within 0.05 eV on a centre and 1 point on a share nine times in ten, but another choice of orbitals often changes a share by 10 to 60% of itself, and typically moves a centre by 0.1 eV, or by 0.3 for an early metal's d and 0.7 for a metal's p."}, "notes": ["Our DFT code projects the states on free atoms' orbitals, made orthogonal by Löwdin's method, and our own script averages over energy, so counts and shares are approximate.", "A shell's centre is the mean energy of the middle 80% of its filled states, over all its element's atoms, and its marks are the means around their 10% and 90% points. Its count includes its share of the bonds, so a formally empty shell has one too.", "Energies are from the Fermi level, and states are counted down to −17 eV. A shell may have gaps between its marks, so its centre is a mean and needn't be a level. Weight in a distant band can pull a mark far out, and the centre too.", "Densities of states are of both spins, and are converged to about 5%, except beside narrow peaks and in dips. Those at the Fermi level are averaged over about 0.1 eV, so beside a steep edge they take in its tail.", "The rest of the states lies in shells that aren't named, such as most elements' outer s, or in no orbital, as between the atoms. Most metals' empty p shells aren't projected on, so their neighbours' counts and shares take in part of that weight.", "The d shell of Y is wide enough to take in part of the neighbours' states, so its weight in the filled states and at the Fermi level can be too high.", "These states are calculated without spin–orbit coupling, which would split Se 4p."], "values": {"filled_shells": {"Y 4d": {"electrons_per_atom": 2.1, "centre_eV": null, "lower_mark_eV": null, "upper_mark_eV": -0.4}, "Ge 4s": {"electrons_per_atom": 1.3, "centre_eV": -8.82, "lower_mark_eV": -8.9, "upper_mark_eV": -7.5}, "Ge 4p": {"electrons_per_atom": 3.2, "centre_eV": -2.22, "lower_mark_eV": -3.7, "upper_mark_eV": -1.8}, "Se 4p": {"electrons_per_atom": 4.6, "centre_eV": -4.92, "lower_mark_eV": -6.1, "upper_mark_eV": -4.1}, "S 3p": {"electrons_per_atom": 4.7, "centre_eV": -5.48, "lower_mark_eV": -6.4, "upper_mark_eV": -4.5}}, "states_at_the_fermi_level_per_eV_per_atom": 0.36, "mean_states_per_eV_per_atom_in_ranges_from_the_fermi_level": {"−1.5 to 0 eV": 0.22, "−0.3 to 0 eV": 0.35, "0 to 0.3 eV": 0.38, "0 to 1.5 eV": 0.54}, "shares_at_the_fermi_level_percent": {"Y 4d": 82, "S 3p": 4, "Se 4p": 3, "Ge 4p": 3, "the rest": 7}, "states_at_the_fermi_level_per_eV_per_atom_of_its_element": {"Y 4d": 0.59, "Ge 4s": 0.003, "Ge 4p": 0.13, "Se 4p": 0.072, "S 3p": 0.053}}, "structure": {"cell": {"a": 6.962, "b": 12.047, "c": 6.928, "beta": 109.51}, "sites": [["Y", "4i", 0.2357, 0, 0.7396], ["Y", "8j", 0.2479, 0.1615, 0.2601], ["Ge", "2a", 0, 0, 0], ["Se", "4g", 0, 0.3336, 0], ["S", "2d", 0, 0.5, 0.5], ["S", "4h", 0, 0.1698, 0.5]], "relaxed_in": "r²SCAN", "starting_structure": "a calculated one from the Alexandria database"}, "ground_state": {"method": "r²SCAN", "program": "our DFT code", "energy_above_hull_meV_per_atom": 8, "magnetic_order": "none"}, "notes_on_the_results": {"notes": ["Part of Y 4d lies far down, among the s bands, which pull its lower mark down to −10.5 eV, and can pull its centre too, which comes out at −3.78 eV, so neither is given as a value.", "Within 1.5 eV of the Fermi level the density of states, per eV and atom and averaged over about 0.1 eV, is highest (0.77) at the upper end of that range. Within 1.5 eV of the Fermi level it is lowest (0.066) at the lower end of that range."]}, "run_times": {"this_property": ["Our DFT code, r²SCAN single point with density of states (12 atoms, 6×6×6 k-mesh, 1,440-point k-mesh for the density of states): 58 s on 16 vCPUs (AMD EPYC)."]}}